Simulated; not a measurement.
{"formula": "C24H22Br6N4O2Pt", "space_group": "P-1", "property": "orbital make-up of the electronic states", "method": {"name": "r²SCAN+rVV10, with Löwdin's projections of the states", "program": "our DFT code", "known_error": "In our tests on 61 crystals, our DFT code and VASP agreed within 0.05 eV on a centre and 1 point on a share nine times in ten, but another choice of orbitals often changes a share by 10 to 60% of itself, and typically moves a centre by 0.1 eV, or by 0.3 for an early metal's d and 0.7 for a metal's p."}, "notes": ["Our DFT code projects the states on free atoms' orbitals, made orthogonal by Löwdin's method, and our own script averages over energy, so counts and shares are approximate.", "A shell's centre is the mean energy of the middle 80% of its filled states, over all its element's atoms, and its marks are the means around their 10% and 90% points. Its count includes its share of the bonds, so a formally empty shell has one too.", "Energies are from the valence-band top, and states are counted down to −12 eV. A shell may have gaps between its marks, so its centre is a mean and needn't be a level. Weight in a distant band can pull a mark far out, and the centre too.", "The shares of the highest filled and the lowest empty state are means over any states that are degenerate with them. Those within 0.3 eV can differ, since a flatter band nearby can outweigh that state.", "The rest of the states lies in shells that aren't named, such as most elements' outer s, or in no orbital, as between the atoms. Most metals' empty p shells aren't projected on, so their neighbours' counts and shares take in part of that weight.", "These states are calculated without spin–orbit coupling, which would split Br 4p and Pt 5d.", "The remaining notes are on the crystal's structure and ground state.", "In a crystal of molecules, the gap in r²SCAN+rVV10 was typically 35 to 45% narrower than by G₀W₀ in our tests."], "caution": "Some of these results are doubtful; see the notes after them.", "values": {"filled_shells": {"N 2p": {"electrons_per_atom": 3.5, "centre_eV": -5.35, "lower_mark_eV": -10.6, "upper_mark_eV": -1.2}, "H 1s": {"electrons_per_atom": 0.6, "centre_eV": -6.07, "lower_mark_eV": -9.8, "upper_mark_eV": -3.5}, "Pt 5d": {"electrons_per_atom": 8.2, "centre_eV": -3.04, "lower_mark_eV": -4.3, "upper_mark_eV": -0.2}, "C 2p": {"electrons_per_atom": 2.7, "centre_eV": -5.05, "lower_mark_eV": -9.5, "upper_mark_eV": -1.3}, "O 2p": {"electrons_per_atom": 5.0, "centre_eV": -3.84, "lower_mark_eV": -7.4, "upper_mark_eV": -1.3}, "Br 4p": {"electrons_per_atom": 5.4, "centre_eV": -1.14, "lower_mark_eV": -3.8, "upper_mark_eV": -0.1}}, "shares_within_0.3_eV_of_the_valence_band_top_percent": {"Br 4p": 81, "Pt 5d": 12, "C 2p": 5, "N 2p": 1, "the rest": 1}, "shares_within_0.3_eV_of_the_conduction_band_bottom_percent": {"Br 4p": 56, "Pt 5d": 34, "C 2p": 4, "N 2p": 1, "the rest": 5}, "shares_of_the_highest_filled_state_percent": {"Br 4p": 89, "C 2p": 10, "N 2p": 1, "the rest": 1}, "shares_of_the_lowest_empty_state_percent": {"Br 4p": 54, "Pt 5d": 34, "C 2p": 5, "N 2p": 1, "H 1s": 1, "the rest": 6}}, "structure": {"cell": {"a": 8.198, "b": 9.36, "c": 9.523, "alpha": 82.74, "beta": 72.39, "gamma": 76.35}, "sites": [["N", "2i", 0.3271, 0.2801, 0.4159], ["N", "2i", 0.4506, 0.26, 0.6616], ["H", "2i", 0.091, 0.6597, 0.2813], ["H", "2i", 0.11, 0.7707, 0.4971], ["H", "2i", 0.1443, 0.4336, 0.1457], ["H", "2i", 0.1968, 0.7418, 0.7283], ["H", "2i", 0.2517, -0.0295, 0.5713], ["H", "2i", 0.2911, 0.195, 0.2415], ["H", "2i", 0.3562, 0.0757, 0.4623], ["H", "2i", 0.3338, 0.5854, 0.904], ["H", "2i", 0.4196, 0.865, 0.1964], ["H", "2i", 0.4999, 0.1724, 0.5921], ["H", "2i", 0.4983, 0.6632, 0.0252], ["Pt", "1a", 0, 0, 0], ["C", "2i", 0.1571, 0.5537, 0.3186], ["C", "2i", 0.1877, 0.43, 0.2431], ["C", "2i", 0.1775, 0.6649, 0.5337], ["C", "2i", 0.2112, 0.542, 0.4471], ["C", "2i", 0.2256, 0.6498, 0.6601], ["C", "2i", 0.2719, 0.2951, 0.2966], ["C", "2i", 0.2985, 0.4014, 0.4904], ["C", "2i", 0.3153, 0.511, 0.7068], ["C", "2i", 0.3553, 0.3887, 0.6204], ["C", "2i", 0.368, 0.4916, 0.8367], ["C", "2i", 0.4592, 0.3568, 0.8758], ["C", "2i", 0.502, 0.2416, 0.7835], ["O", "2i", 0.3367, 0.9748, 0.4754], ["Br", "2i", 0.0392, 0.259, 0.9643], ["Br", "2i", 0.0516, 0.9807, 0.2467], ["Br", "2i", 0.3196, 0.9169, 0.8849]], "relaxed_in": "r²SCAN+rVV10", "starting_structure": "a measured one from the Crystallography Open Database"}, "ground_state": {"method": "r²SCAN+rVV10", "program": "our DFT code", "energy_above_hull_meV_per_atom": 202, "magnetic_order": "none"}, "notes_on_the_results": {"notes": ["What a shell has below the lowest energy that is counted, as in the 2s bands of N, O and F, is left out, so its count can be short. That limit may run through a band here, so the marks and centres of N 2p may depend on it."]}, "run_times": {"this_property": ["Our DFT code, r²SCAN+rVV10 single point with density of states (59 atoms, 36 k-points, 288-point k-mesh for the density of states): 7.2 min on 16 vCPUs (Intel Xeon)."]}}